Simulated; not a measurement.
{"formula": "GaAlSb2", "space_group": "P-4m2", "property": "a dopant's or impurity's charge states, levels and formation energy", "of": {"defect": "interstitial W"}, "series": ["Guests between the atoms in GaAlSb2 (P-4m2)", "W between the atoms in different crystals"], "results": {"r²SCAN+rVV10": {"method": {"name": "r²SCAN+rVV10 supercell at one k-point, searched from several starting structures in PBEsol, corrected for its size, and set against HSE06's band edges, with the energies of the states that are stable or nearly so from a larger supercell of 96 atoms at four k-points", "program": "VASP 6.6.1 for the supercells and the alignment of the band edges, and our DFT code for the host's permittivities, gap in HSE06 and competing phases, with our own scripts for the search, the relaxations and the size correction", "known_error": "As it's run here, against 10 measured levels of interstitials (all in Si or Ge), this method was 0.08 eV off on average, or 7% of the gap (18% at worst), where guessing mid-gap is 27% off. Any that it didn't find in the gap (2) count as at its edge. That passed our mark. As it's run here, against 33 measured levels of 4d and 5d metals on a site (21 in Si or Ge), this method was 0.18 eV off on average, or 14% of the gap (35% at worst), and mostly too high, where guessing mid-gap is 26% off. Any that it didn't find in the gap (5) count as at its edge. That passed our mark. The tests of the method as it's run here weren't blind: the calculation, and our rules for which values count, were refined after results on those cases had been seen, though nothing was fitted to them. Formation energies were checked only for 8 interstitial 3d metals in Si, and were 0.43 eV (16%) from measured ones on average, and mostly too low.", "formation_energies": "They are VASP's, all raised by 0.01 eV, which is our DFT code's difference from it on single points at a charge of 0, each with its own elements. That is because VASP's PAW files here are lighter."}, "values": {"host_band_gap_in_HSE06_eV": 1.09, "stable_charges": [2, 1, 0], "transition_levels": [{"charges": "+2/+1", "above_valence_band_eV": 0.13, "below_conduction_band_eV": 0.96}, {"charges": "+1/0", "above_valence_band_eV": 0.52, "below_conduction_band_eV": 0.58}], "formation_energy_with_fermi_level_at_valence_band_top_eV": {"+3": 3.85, "+2": 3.65, "+1": 3.79, "0": 4.3, "-1": 5.92, "-2": 7.41}, "formation_energy_with_fermi_level_in_mid_gap_eV": 4.3, "growth_for_these_energies": {"favours_the_defect": "most", "chemical_potentials_from_elements_at_0_K_eV": {"W": 0.0}, "in_equilibrium_with": ["elemental W"]}, "unpaired_electrons": {"+2": 2, "+1": 1, "0": 0}, "capture_of_a_carrier": {"check_of_the_relaxation_energy": {"method": "r²SCAN+rVV10 in VASP, on its own structures, corrected for each cell's size", "in_the_first_supercell_at_one_k_point_eV": 0.08, "in_96_atoms_with_four_k_points_eV": 0.12}, "charge_before": 1, "captures": "electron", "zero_phonon_line_eV": 0.58, "relaxation_energy_eV": 0.08, "mean_phonon_energy_meV": null, "huang_rhys_factor": null, "classical_barrier_to_nonradiative_capture_eV": null, "emission_peak_if_radiative_eV": 0.5, "emission_width_at_300_K_eV": 0.15}}, "bader_charges": {"method": "Bader's partition of r²SCAN+rVV10's density in our DFT code, on VASP's structures and spins, in units of e. They are usually much smaller than formal charges.", "by_the_cell's_charge": {"+2": {"guest": 0.16, "nearest_neighbours": [{"element": "Ga", "count": 2, "mean_charge": 0.32, "in_the_perfect_crystal": 0.4}, {"element": "Al", "count": 2, "mean_charge": 1.84, "in_the_perfect_crystal": 1.84}, {"element": "Sb", "count": 6, "mean_charge": -1.02, "in_the_perfect_crystal": -1.12}]}, "+1": {"guest": -0.03, "nearest_neighbours": [{"element": "Ga", "count": 2, "mean_charge": 0.31, "in_the_perfect_crystal": 0.4}, {"element": "Al", "count": 2, "mean_charge": 1.87, "in_the_perfect_crystal": 1.84}, {"element": "Sb", "count": 6, "mean_charge": -1.06, "in_the_perfect_crystal": -1.12}]}, "0": {"guest": -0.19, "nearest_neighbours": [{"element": "Ga", "count": 2, "mean_charge": 0.3, "in_the_perfect_crystal": 0.4}, {"element": "Al", "count": 2, "mean_charge": 1.89, "in_the_perfect_crystal": 1.84}, {"element": "Sb", "count": 6, "mean_charge": -1.1, "in_the_perfect_crystal": -1.12}]}}}, "second_code": {"method": "Our DFT code repeated the stable states in r²SCAN+rVV10 as single points on VASP's structures and spins, with its own PAW files and its own energies of the elements. It then searched each for a lower electronic state, with the spin free and the atoms held. The structures, the band edges, any change in a larger supercell and any hydrogen-like estimate are taken from the first calculation, so those aren't checked.", "levels_above_valence_band": {"(+2/+1)": {"VASP_eV": 0.13, "dft_eV": 0.16, "difference_as_percent_of_the_gap": 2.3}, "(+1/0)": {"VASP_eV": 0.52, "dft_eV": 0.54, "difference_as_percent_of_the_gap": 2.1}}, "formation_energy_from_the_elements_in_mid_gap": {"VASP_eV": 4.29, "dft_eV": 4.3, "difference_as_percent": 0.2}, "search_by_charge": {"+2": "It found no state more than 0.05 eV lower.", "+1": "It found no state more than 0.05 eV lower.", "0": "It found no state more than 0.05 eV lower."}}, "g0w0": {"method": "Our DFT code ran G₀W₀ from r²SCAN, without spin–orbit coupling, on the host's own cell, with a k-mesh of 5×5×3, and on the defect's closed shells, with the supercell's 48 sites and one k-point. A closed shell's quasiparticle gives the level with the atoms held, and our own code corrects that for the cell's size, taking its charge as a point. VASP's energy of the relaxation that follows is added where an electron leaves, and subtracted where one arrives. A level that takes several electrons at once is the mean of its steps. These levels weren't converged in the cell's size or checked against measurements, and a d or f level can depend strongly on the functional from which G₀W₀ starts.", "host's_gap_eV": 1.2, "levels": {"(+1/0)": {"r²SCAN+rVV10's_level_as_percent_of_HSE06's_gap": 47, "G₀W₀'s_level_above_its_valence_band_eV": 0.56, "as_percent_of_its_gap": 47, "steps": [{"from_charge": 0, "to_charge": 1, "G₀W₀'s_level_with_the_atoms_held_eV": 0.48, "r²SCAN+rVV10's_relaxation_energy_eV": 0.08}]}}}}, "HSE06": {"method": {"name": "HSE06 supercell at one k-point, with the atoms relaxed from where r²SCAN+rVV10 left them after a search in PBEsol, and corrected for its size, with r²SCAN+rVV10's changes of energy in a larger supercell of 96 atoms at four k-points", "program": "Our DFT code, after the semilocal runs in VASP 6.6.1, with our own scripts for the search, the relaxations and the size correction", "known_error": "As it's run here, against 9 measured levels of interstitials (all in Si or Ge), this method was 0.13 eV off on average, or 12% of the gap (28% at worst), where guessing mid-gap is 26% off. Any that it didn't find in the gap (2) count as at its edge. That missed our pass mark, since it lacked over a fifth of the levels. It gave no value for 1 more. As it's run here, against 33 measured levels of 4d and 5d metals on a site (21 in Si or Ge), this method was 0.12 eV off on average, or 10% of the gap (32% at worst), and mostly too high, where guessing mid-gap is 26% off. Any that it didn't find in the gap (6) count as at its edge. That passed our mark. The tests of the method as it's run here weren't blind: the calculation, and our rules for which values count, were refined after results on those cases had been seen, though nothing was fitted to them."}, "values": {"host_band_gap_eV": 1.09, "stable_charges": [2, 1, 0], "transition_levels": [{"charges": "+2/+1", "above_valence_band_eV": 0.11, "below_conduction_band_eV": 0.98}, {"charges": "+1/0", "above_valence_band_eV": 0.52, "below_conduction_band_eV": 0.57}], "capture_of_a_carrier": {"check_of_the_relaxation_energy": {"method": "r²SCAN+rVV10 in VASP, on its own structures, corrected for each cell's size", "in_the_first_supercell_at_one_k_point_eV": 0.08, "in_96_atoms_with_four_k_points_eV": 0.12}, "charge_before": 1, "captures": "electron", "zero_phonon_line_eV": 0.57, "relaxation_energy_eV": 0.09, "mean_phonon_energy_meV": null, "huang_rhys_factor": null, "classical_barrier_to_nonradiative_capture_eV": null, "emission_peak_if_radiative_eV": 0.49, "emission_width_at_300_K_eV": 0.16}}}, "DD-RSH-CAM": {"method": {"name": "DD-RSH-CAM supercell at one k-point, with the atoms relaxed from where r²SCAN+rVV10 left them after a search in PBEsol, and corrected for its size, with r²SCAN+rVV10's changes of energy in a larger supercell of 96 atoms at four k-points", "program": "Our DFT code, after the semilocal runs in VASP 6.6.1, with our own scripts for the search, the relaxations and the size correction", "known_error": "As it's run here, against 9 measured levels of interstitials (all in Si or Ge), this method was 0.23 eV off on average, or 20% of the gap (54% at worst), and mostly too high, where guessing mid-gap is 26% off. Any that it didn't find in the gap (2) count as at its edge. That missed our pass mark, since it lacked over a fifth of the levels. It gave no value for 1 more. As it's run here, against 31 measured levels of 4d and 5d metals on a site (21 in Si or Ge), this method was 0.17 eV off on average, or 13% of the gap (32% at worst), and mostly too high, where guessing mid-gap is 25% off. Any that it didn't find in the gap (6) count as at its edge. That passed our mark. It gave no value for 2 more. The tests of the method as it's run here weren't blind: the calculation, and our rules for which values count, were refined after results on those cases had been seen, though nothing was fitted to them."}, "values": {"host_band_gap_eV": 1.16, "stable_charges": [2, 1, 0], "transition_levels": [{"charges": "+2/+1", "above_valence_band_eV": 0.14, "below_conduction_band_eV": 1.02}, {"charges": "+1/0", "above_valence_band_eV": 0.52, "below_conduction_band_eV": 0.64}], "capture_of_a_carrier": {"check_of_the_relaxation_energy": {"method": "r²SCAN+rVV10 in VASP, on its own structures, corrected for each cell's size", "in_the_first_supercell_at_one_k_point_eV": 0.08, "in_96_atoms_with_four_k_points_eV": 0.12}, "charge_before": 1, "captures": "electron", "zero_phonon_line_eV": 0.64, "relaxation_energy_eV": 0.08, "mean_phonon_energy_meV": null, "huang_rhys_factor": null, "classical_barrier_to_nonradiative_capture_eV": null, "emission_peak_if_radiative_eV": 0.56, "emission_width_at_300_K_eV": 0.15}}}}, "agreement": "The functionals r²SCAN+rVV10, HSE06 and DD-RSH-CAM agree that this defect can turn positive (a donor level), and that it is stable at a charge of +2, +1 and 0. A level counts here however deep it is, and needn't dope the crystal. Of the levels that can be compared, (+1/0) differs most: r²SCAN+rVV10, HSE06 and DD-RSH-CAM put it 48%, 48% and 45% of the way up their gaps, and differ by 3% of the gap. These results aren't independent: the hybrids start from r²SCAN+rVV10's structures and spins, or from each other's, and try no other charge, and r²SCAN+rVV10 takes HSE06's band edges.", "formation_energy_from_the_elements_in_mid_gap": {"about": "The guest comes from its element at 0 K, and any atom that it replaces returns to its own, so no compound limits their chemical potentials. The Fermi level is in the middle of HSE06's gap, and each method has its own lowest charge there. The elements have r²SCAN's structures and magnetic orders in each method, but for weak moments and moves worth under 0.05 eV, and any change that r²SCAN found in a larger supercell is added in each. Unless it's noted otherwise, the r²SCAN and rev-vdW-DF2 values are VASP's, shifted by our DFT code's difference from it on single points in r²SCAN. The HSE06 value comes from the same code and supercells as its levels, with no dispersion forces. The rev-vdW-DF2 value comes from single points in VASP on r²SCAN's structures and spins, at each charge within 0.5 eV of the lowest in r²SCAN. HSE06's and rev-vdW-DF2's formation energies haven't been checked against measurements. HSE06's value rests on elemental W, and a hybrid is poorly suited to a metal with partly filled d bands.", "r²SCAN+rVV10": {"program": "VASP, shifted towards our DFT code", "charge": 0, "energy_eV": 4.3}, "HSE06": {"program": "our DFT code", "charge": 0, "energy_eV": 4.36, "by_charge_with_fermi_level_at_valence_band_top_eV": {"+2": 3.72, "+1": 3.83, "0": 4.36}}, "rev-vdW-DF2": {"program": "VASP, shifted towards our DFT code", "charge": 0, "energy_eV": 4.24}, "agreement": {"on_the_sign": "they agree", "spread_eV": 0.12, "spread_as_percent_of_the_mean_size": 3}}, "explaining_quantities": {"about": "These are for the first supercell, and the charges that came out stable, except those whose energy is only an estimate. Each functional relaxes from the last one's structure, and stops once it's predicted to gain under 8 meV more (16 in r²SCAN, after its first step), so distances may be a few hundredths of an Å off its own minimum, or still the last one's. One k-point can split bonds that should be equal, by as much as 6% for a soft centre in a narrow gap, and so a splitting of that size doesn't show a real distortion. A guest's move off its site may be false too. Orbitals are Kohn–Sham ones at the supercell's one k-point, which misses the band edges, and count from that functional's own valence-band top with no correction for the cell's charge, so they aren't transition levels. The nearest atoms needn't all be bonded.", "host_band_edges_on_r²SCAN+rVV10's_structure_with_the_mean_potentials_aligned": {"r²SCAN+rVV10": {"valence_band_top_eV": 0.0, "conduction_band_bottom_eV": 0.73}, "HSE06": {"valence_band_top_eV": -0.23, "conduction_band_bottom_eV": 0.86}}, "host_static_permittivity_in_r²SCAN_principal_values": [13.6, 13.6, 13.6], "r²SCAN+rVV10": {"moments_and_shares": "within VASP's atomic spheres", "by_charge": {"+2": {"nearest_atoms_Å": {"Ga": [2.65, 2.76], "Al": [2.73, 2.77], "Sb": [3.0, 3.02, 3.05, 3.07, 3.09, 3.14]}, "largest_move_of_a_host_atom_Å": 0.13, "the_cell's_moment_μB": 2, "moment_on_the_guest_μB": 1.32, "highest_filled_orbital": {"eV": -0.09, "percent_on_the_guest": 53}, "lowest_empty_orbital": {"eV": 0.36, "percent_on_the_guest": 63}}, "+1": {"nearest_atoms_Å": {"Ga": [2.64, 2.66], "Al": [2.72, 2.72], "Sb": [3.03, 3.03, 3.05, 3.1, 3.11, 3.12]}, "largest_move_of_a_host_atom_Å": 0.08, "the_cell's_moment_μB": 1, "moment_on_the_guest_μB": 0.64, "highest_filled_orbital": {"eV": 0.11, "percent_on_the_guest": 58}, "lowest_empty_orbital": {"eV": 0.52, "percent_on_the_guest": 61}}, "0": {"nearest_atoms_Å": {"Ga": [2.61, 2.61], "Al": [2.7, 2.7], "Sb": [3.07, 3.07, 3.08, 3.09, 3.09, 3.12]}, "largest_move_of_a_host_atom_Å": 0.09, "the_cell's_moment_μB": 0, "highest_filled_orbital": {"eV": 0.3, "percent_on_the_guest": 56}, "lowest_empty_orbital": {"eV": 1.24, "percent_on_the_guest": 28}}}}, "HSE06": {"moments_and_shares": "Hirshfeld's and Voronoi's, in our DFT code", "by_charge": {"+2": {"nearest_atoms_Å": {"Ga": [2.67, 2.79], "Al": [2.74, 2.79], "Sb": [2.99, 3.02, 3.04, 3.06, 3.08, 3.12]}, "largest_move_of_a_host_atom_Å": 0.14, "the_cell's_moment_μB": 2, "moment_on_the_guest_μB": 1.36, "highest_filled_orbital": {"eV": -0.13, "percent_on_the_guest": 31}, "lowest_empty_orbital": {"eV": 0.83, "percent_on_the_guest": 40}}, "+1": {"nearest_atoms_Å": {"Ga": [2.65, 2.68], "Al": [2.72, 2.73], "Sb": [3.01, 3.03, 3.04, 3.09, 3.1, 3.11]}, "largest_move_of_a_host_atom_Å": 0.07, "the_cell's_moment_μB": 1, "moment_on_the_guest_μB": 0.64, "highest_filled_orbital": {"eV": 0.08, "percent_on_the_guest": 36}, "lowest_empty_orbital": {"eV": 0.97, "percent_on_the_guest": 34}}, "0": {"no_atom_moved_in_this_functional": true, "nearest_atoms_Å": {"Ga": [2.61, 2.61], "Al": [2.7, 2.7], "Sb": [3.07, 3.08, 3.08, 3.09, 3.09, 3.11]}, "largest_move_of_a_host_atom_Å": 0.09, "the_cell's_moment_μB": 0, "highest_filled_orbital": {"eV": 0.31, "percent_on_the_guest": 33}, "lowest_empty_orbital": {"eV": 1.64, "percent_on_the_guest": 12}}}}, "DD-RSH-CAM": {"moments_and_shares": "Hirshfeld's and Voronoi's, in our DFT code", "by_charge": {"+2": {"nearest_atoms_Å": {"Ga": [2.68, 2.8], "Al": [2.74, 2.79], "Sb": [2.98, 3.02, 3.03, 3.05, 3.08, 3.12]}, "largest_move_of_a_host_atom_Å": 0.15, "the_cell's_moment_μB": 2, "moment_on_the_guest_μB": 1.42, "highest_filled_orbital": {"eV": -0.12, "percent_on_the_guest": 31}, "lowest_empty_orbital": {"eV": 0.87, "percent_on_the_guest": 38}}, "+1": {"nearest_atoms_Å": {"Ga": [2.67, 2.69], "Al": [2.72, 2.73], "Sb": [3.02, 3.03, 3.04, 3.08, 3.1, 3.11]}, "largest_move_of_a_host_atom_Å": 0.08, "the_cell's_moment_μB": 1, "moment_on_the_guest_μB": 0.68, "highest_filled_orbital": {"eV": 0.06, "percent_on_the_guest": 36}, "lowest_empty_orbital": {"eV": 0.99, "percent_on_the_guest": 34}}, "0": {"nearest_atoms_Å": {"Ga": [2.62, 2.63], "Al": [2.69, 2.7], "Sb": [3.06, 3.08, 3.08, 3.08, 3.08, 3.1]}, "largest_move_of_a_host_atom_Å": 0.07, "the_cell's_moment_μB": 0, "highest_filled_orbital": {"eV": 0.26, "percent_on_the_guest": 33}, "lowest_empty_orbital": {"eV": 1.65, "percent_on_the_guest": 11}}}}}, "structure": {"host": {"relaxed_in": "r²SCAN+rVV10", "relaxed_by": "our DFT code", "cell": {"a": 4.338, "c": 6.129}, "sites": [["Ga", "1a", 0, 0, 0], ["Al", "1c", 0.5, 0.5, 0.5], ["Sb", "2g", 0, 0.5, 0.2487]], "starting_structure": "an ordered model of a disordered alloy, made by putting other elements into a structure from the Materials Project or the Crystallography Open Database and relaxing it with the learned potential PET-OMat"}, "defect_in_r²SCAN+rVV10": {"supercell_vectors_Å": [[-4.338, -8.677, -6.129], [4.338, -8.677, 6.129], [-8.677, 4.338, 6.129]], "the_16_nearest_atoms_from_the_guest_by_charge_Å": {"+2": [["Ga", -2.17, -0.1, -1.51], ["Al", -0.04, -2.22, 1.6], ["Ga", 2.23, -0.06, -1.62], ["Al", 0.06, 2.24, 1.62], ["Sb", -2.09, 2.15, 0.04], ["Sb", 2.16, 2.11, -0.02], ["Sb", 2.13, -2.18, 0.0], ["Sb", 0.04, 0.03, 3.07], ["Sb", 0.01, 0.0, -3.09], ["Sb", -2.2, -2.25, 0.07], ["Al", -4.31, 2.1, 1.56], ["Ga", -2.09, 4.33, -1.52], ["Al", 4.34, 2.11, 1.56], ["Ga", 2.18, 4.32, -1.55], ["Ga", -2.18, -0.05, 4.59], ["Al", 0.04, -2.22, -4.58]], "+1": [["Ga", -2.2, -0.06, -1.45], ["Ga", 2.2, 0.01, -1.5], ["Al", 0.07, 2.21, 1.59], ["Al", -0.03, -2.19, 1.61], ["Sb", -0.03, -0.01, -3.03], ["Sb", -2.11, 2.17, 0.06], ["Sb", 2.13, -2.19, 0.04], ["Sb", 0.02, 0.03, 3.1], ["Sb", 2.19, 2.21, 0.02], ["Sb", -2.19, -2.22, 0.09], ["Al", 0.03, 2.19, -4.53], ["Al", 0.02, -2.21, -4.54], ["Ga", -2.1, 4.36, -1.47], ["Al", -4.32, 2.12, 1.59], ["Ga", 2.12, -4.37, -1.47], ["Ga", -2.15, -4.36, -1.48]], "0": [["Ga", -2.17, 0.01, -1.45], ["Ga", 2.15, -0.01, -1.49], ["Al", -0.01, -2.16, 1.61], ["Al", 0.02, 2.18, 1.59], ["Sb", 2.12, -2.21, 0.07], ["Sb", -0.04, -0.01, -3.07], ["Sb", 2.16, 2.2, 0.04], ["Sb", -2.15, 2.21, 0.08], ["Sb", -2.18, -2.19, 0.08], ["Sb", 0.02, 0.02, 3.12], ["Al", 0.0, 2.19, -4.53], ["Al", 0.01, -2.21, -4.54], ["Ga", 2.13, -4.35, -1.48], ["Ga", -2.15, -4.34, -1.47], ["Ga", -2.15, 4.35, -1.48], ["Al", 4.32, -2.14, 1.58]]}}}, "notes": {"on all the methods": ["Charges from +6 to −2 were calculated, in a supercell of 48 atoms whose images lie 11.5 Å apart. There, at one mean-value k-point, away from Γ, VASP relaxed 173 defect structures with PBEsol, and then, with r²SCAN+rVV10, the best at each charge that the defect held. A relaxation stops, often at its first step in the second functional, once it is predicted to gain under 4 meV more in the first or 8 meV in the second (16 after its first step), and that gain is counted. One that runs out of steps may have up to 50 meV left. The size correction (after Kumagai and Oba) uses a static permittivity of 13.6. Of the structures in PBEsol, 108 began from random places, at charges of +3, +2, +1, 0 and −1, and one of these came to no usable end. An earlier best structure at each such charge was also relaxed further in PBEsol, towards a tolerance of 0.2 meV. Where PBEsol left other forms near the best there, the lowest few were relaxed in r²SCAN+rVV10 too. Last, six in PBEsol began from the best structure of a nearby charge. That stage found no clearly lower state that is counted. Since the first supercell's size can decide between close structures, one more of them, at a charge of +1, was relaxed in r²SCAN+rVV10 in a larger one too. No clearly lower state came of that.", "Only its likeliest places and some random ones were calculated, so a lower one may have been missed.", "A guest that takes a host atom's site, and leaves that atom between the others, can count as this defect too, but the search often misses such forms. The values aren't compared with those of the two as separate defects, which may cost less.", "Only the nearest neighbours are listed, so longer bonds may be left out.", "Every value leaves out spin–orbit coupling, which in r²SCAN+rVV10 narrows the host's gap by 0.21 eV (28%). It is strong in the 5d shell of W, so any level or spin that involves that shell is less sure.", "The host was relaxed with its symmetry kept. On a coarser k-mesh that both codes took, VASP's gap with the supercell's PAW files differs from our DFT code's in HSE06 by +0.032 eV (+2.9%), and in DD-RSH-CAM by +0.132 eV (+11.2%). The conduction-band bottom is set by our DFT code's gap, so depths below it from VASP's cells would change by as much against VASP's own.", "DD-RSH-CAM's share of exact exchange comes from the electronic permittivity in r²SCAN, and wasn't made self-consistent. Fitted to the screening in the random-phase approximation on r²SCAN's bands, its inverse range is 1.15 Å⁻¹.", "The search can still miss a lower structure. In 91 settled defects of a random sample, twelve further random starting structures at each charge that they held lowered the least energy at some Fermi level by over 0.1 eV in 11, in r²SCAN's first supercell. The median of those falls was 0.4 eV (17% of the gap), and the largest 1.9 eV. Counting unstable charges too, 27 of 424 states fell by over 0.1 eV. This record's search had one more round than was tested there, and how often that still misses a structure wasn't measured.", "To scale any error here, 0.1 eV is 9.1% of this crystal's gap in HSE06. The tests and other runs of ours that the methods' notes cite mostly used earlier builds of the programs."], "on r²SCAN+rVV10": ["Aligned by the mean electrostatic potential, HSE06's valence-band top lies 0.23 eV below r²SCAN+rVV10's, and its conduction-band bottom 0.13 eV above r²SCAN+rVV10's, whose gap is 0.73 eV with the supercell's settings. Unless it is said below, a deep level stays put while those edges move, so its depth changes by that edge's shift.", "With r²SCAN+rVV10, VASP also relaxed the states that are stable or nearly so in a larger supercell, of 96 atoms whose images lie 15.0 Å apart, and corrected them likewise. That changed their energies by +0.04 eV at +3, +0.08 eV at +2, +0.07 eV at +1 and +0.08 eV at 0. In that cell they and the perfect crystal were last relaxed with four k-points in place of one, which by itself changed their energies by up to 0.07 eV. The results include those changes, while the structures and the relaxation that follows a capture are the first cell's. Any other charge takes the change of the nearest one that was repeated. Counting from the valence-band top, the first cell alone gave (+2/+1) at 0.14 eV; (+1/0) at 0.51 eV.", "At a charge of +2, with two unpaired electrons and 80% of the atoms' spin on one W, it has 2 Ga at 2.65 to 2.76 Å, 2 Al at 2.73 to 2.77 Å and 6 Sb at 3.00 to 3.14 Å. At a charge of +1, with one unpaired electron and 79% of the atoms' spin on one W, it has 2 Ga at 2.65 Å, 2 Al at 2.72 Å and 6 Sb at 3.03 to 3.12 Å. At a charge of 0, it has 2 Ga at 2.61 Å, 2 Al at 2.70 Å and 6 Sb at 3.07 to 3.12 Å.", "At a charge of +1 the defect can capture an electron from the conduction-band bottom, which frees 0.58 eV. The atoms then move, by 1.9 amu^½ Å in mass-weighted distance, and give 0.08 eV to phonons, so the emission peaks at 0.50 eV. They relax too little within the cell for the phonons' energy to be told from noise, but by a classical estimate the band is 0.15 eV wide at half its height at 300 K. As it came, that energy is 24 meV, for a Huang–Rhys factor of 3.4, which is only for information. The two states' parabolas cross 0.75 eV up, which is the classical barrier to capture without light. Any error in HSE06's gap passes into these energies. This isn't the light of a transition within W's own d or f shells, which wasn't calculated. With so little relaxation the barrier can't be told from noise either. In our tests of an earlier version of this method in GaN, emission peaks were 0.15 to 0.9 eV too low, or 4 to 26% of its gap.", "At a charge of −2 at least one starting structure didn't settle, or moved atoms too far out for this cell, and is left out. Where W has a partly filled d or f shell, its levels are less sure, since r²SCAN misplaces such a shell. That near the valence-band top, and at so high a charge, (+2/+1) may not lie in the gap at all, given the error of the correction for the cell's size.", "With the Fermi level at the valence-band top, the formation energy is 5.71 eV at a charge of +5 and 5.06 eV at +4. By these runs those charges are never stable, and in a larger cell the defect may not keep them.", "No formation energy is given at a charge of +6, where the spin that lay lowest in PBEsol had some of its charge in a band, so that the one that was kept may be an excited state.", "At a charge of +3 and −1, where it isn't stable, the last carriers may be the band's own, which only so small a cell holds near the defect. The level (+2/+1) lies inside r²SCAN's own valence band, and would leave the gap if it moved with that edge to HSE06's.", "The chemical potentials rest on energies at 0 K in r²SCAN+rVV10, by our DFT code, of the elements, the host and any competing phases, each relaxed within its symmetry and searched for lower magnetic states in small cells. Those phases were picked from lists of known and predicted crystals by earlier calculations and learned potentials' estimates, so one may have been missed. Unmeasured cells that seem to be only the host with a little of the guest weren't counted."], "on HSE06": ["Our DFT code then relaxed the perfect cell and ten of the defect's structures in HSE06, on the same lattice but without dispersion forces. The perfect cell's atoms moved by up to 0.01 Å, which gained 0.00 eV, and the defect's structures were given the same moves beforehand. The valence-band top and the gap of 1.09 eV are HSE06's by our DFT code for the crystal's own cell, whose atoms were relaxed likewise, but on a k-mesh and with its symmetry kept. That hardly changed the gap.", "At each structure's end our DFT code searched for a lower electronic state, with the net spin free. The atoms were held in that search, so it can miss a state that is lower only once they have moved. For the states that count it found none more than 0.03 eV lower.", "With r²SCAN+rVV10, VASP also relaxed the states that are stable or nearly so in a larger supercell, of 96 atoms whose images lie 15.0 Å apart, and corrected them likewise. That changed their energies by +0.04 eV at +3, +0.08 eV at +2, +0.07 eV at +1 and +0.08 eV at 0. In that cell they and the perfect crystal were last relaxed with four k-points in place of one, which by itself changed their energies by up to 0.07 eV. HSE06 wasn't run in that cell, and its energies at those charges are given the same changes. Any other charge takes the change of the nearest one that was repeated.", "As the Fermi level rises through the gap, the defect's charge goes from +2 to +1, then 0. (+2/+1) lies 0.11 eV above the valence-band top and 0.98 eV below the conduction-band bottom. (+1/0) lies 0.52 eV above the valence-band top and 0.57 eV below the conduction-band bottom. No negative state was found to be stable in the gap (though the crossing (0/−1) lies only 0.48 eV inside the conduction band).", "Counting from the valence-band top, the study from r²SCAN+rVV10's energies, in the same gap, has (+2/+1) at 0.13 eV; (+1/0) at 0.52 eV.", "At a charge of +2, with two unpaired electrons and 68% of the atoms' spin on one W, it has 2 Ga at 2.67 to 2.79 Å, 2 Al at 2.74 to 2.79 Å and 6 Sb at 2.99 to 3.12 Å. At a charge of +1, with one unpaired electron and 63% of the atoms' spin on one W, it has 2 Ga at 2.67 Å, 2 Al at 2.72 Å and 6 Sb at 3.01 to 3.11 Å. At a charge of 0, it has 2 Ga at 2.61 Å, 2 Al at 2.70 Å and 6 Sb at 3.07 to 3.11 Å.", "The defect's own relaxation in HSE06 gained 0.04 eV at +6, 0.03 eV at +5, 0.02 eV at +4, 0.02 eV at +3, 0.02 eV at +2, 0.01 eV at +1, 0.00 eV at 0, 0.00 eV at −1 and 0.01 eV at −2.", "At a charge of +1 the defect can capture an electron from the conduction-band bottom, which frees 0.57 eV. The atoms then move, by 2.0 amu^½ Å in mass-weighted distance, and give 0.09 eV to phonons, so the emission peaks at 0.49 eV. They relax too little within the cell for the phonons' energy to be told from noise, but by a classical estimate the band is 0.16 eV wide at half its height at 300 K. As it came, that energy is 25 meV, for a Huang–Rhys factor of 3.5, which is only for information. The two states' parabolas cross 0.69 eV up, which is the classical barrier to capture without light. Any error in HSE06's gap passes into these energies. This isn't the light of a transition within W's own d or f shells, which wasn't calculated. With so little relaxation the barrier can't be told from noise either. This hybrid's light, as it's calculated here, wasn't checked against measurement.", "At a charge of −2 at least one starting structure didn't settle, or moved atoms too far out for this cell, and is left out. Where W has a partly filled d or f shell, its levels are less sure, since its starting structures and spins come from semilocal functionals, and a hybrid too can misplace such a shell. That near the valence-band top, and at so high a charge, (+2/+1) may not lie in the gap at all, given the error of the correction for the cell's size."], "on DD-RSH-CAM": ["Our DFT code then relaxed the perfect cell and ten of the defect's structures in DD-RSH-CAM, on the same lattice but without dispersion forces. The perfect cell's atoms moved by up to 0.02 Å, which gained 0.02 eV, and the defect's structures were given the same moves beforehand. The valence-band top and the gap of 1.16 eV are DD-RSH-CAM's by our DFT code for the crystal's own cell, whose atoms were relaxed likewise, but on a k-mesh and with its symmetry kept. That narrowed the gap by 0.01 eV. DD-RSH-CAM's share of exact exchange falls from 100% at short range to 8% at long range, which is the inverse of the crystal's electronic permittivity, and is half way between at 0.4 Å.", "At each structure's end our DFT code searched for a lower electronic state, with the net spin free. The atoms were held in that search, so it can miss a state that is lower only once they have moved. For the states that count it found none more than 0.03 eV lower.", "With r²SCAN+rVV10, VASP also relaxed the states that are stable or nearly so in a larger supercell, of 96 atoms whose images lie 15.0 Å apart, and corrected them likewise. That changed their energies by +0.04 eV at +3, +0.08 eV at +2, +0.07 eV at +1 and +0.08 eV at 0. In that cell they and the perfect crystal were last relaxed with four k-points in place of one, which by itself changed their energies by up to 0.07 eV. DD-RSH-CAM wasn't run in that cell, and its energies at those charges are given the same changes. Any other charge takes the change of the nearest one that was repeated.", "As the Fermi level rises through the gap, the defect's charge goes from +2 to +1, then 0. (+2/+1) lies 0.14 eV above the valence-band top and 1.02 eV below the conduction-band bottom. (+1/0) lies 0.52 eV above the valence-band top and 0.64 eV below the conduction-band bottom. No negative state was found to be stable in the gap (though the crossing (0/−1) lies only 0.40 eV inside the conduction band).", "Counting from the valence-band top, the study from r²SCAN+rVV10's energies, in HSE06's gap of 1.1 eV, has (+2/+1) at 0.13 eV; (+1/0) at 0.52 eV. That puts (+2/+1) 0.96 eV and (+1/0) 0.58 eV below HSE06's conduction-band bottom.", "At a charge of +2, with two unpaired electrons and 70% of the atoms' spin on one W, it has 2 Ga at 2.68 to 2.80 Å, 2 Al at 2.74 to 2.79 Å and 6 Sb at 2.98 to 3.12 Å. At a charge of +1, with one unpaired electron and 66% of the atoms' spin on one W, it has 2 Ga at 2.68 Å, 2 Al at 2.73 Å and 6 Sb at 3.02 to 3.11 Å. At a charge of 0, it has 2 Ga at 2.63 Å, 2 Al at 2.69 Å and 6 Sb at 3.06 to 3.10 Å.", "The defect's own relaxation in DD-RSH-CAM gained 0.02 eV at +6, 0.02 eV at +5, 0.01 eV at +4, 0.04 eV at +3, 0.02 eV at +2, 0.02 eV at +1, 0.01 eV at 0, 0.01 eV at −1 and 0.02 eV at −2.", "At a charge of +1 the defect can capture an electron from the conduction-band bottom, which frees 0.64 eV. The atoms then move, by 1.9 amu^½ Å in mass-weighted distance, and give 0.08 eV to phonons, so the emission peaks at 0.56 eV. They relax too little within the cell for the phonons' energy to be told from noise, but by a classical estimate the band is 0.15 eV wide at half its height at 300 K. As it came, that energy is 25 meV, for a Huang–Rhys factor of 3.2, which is only for information. The two states' parabolas cross 0.96 eV up, which is the classical barrier to capture without light. Any error in DD-RSH-CAM's gap passes into these energies. This isn't the light of a transition within W's own d or f shells, which wasn't calculated. With so little relaxation the barrier can't be told from noise either. This hybrid's light, as it's calculated here, wasn't checked against measurement.", "At a charge of −2 at least one starting structure didn't settle, or moved atoms too far out for this cell, and is left out. Where W has a partly filled d or f shell, its levels are less sure, since its starting structures and spins come from semilocal functionals, and a hybrid too can misplace such a shell. That near the valence-band top, and at so high a charge, (+2/+1) may not lie in the gap at all, given the error of the correction for the cell's size."]}, "run_times": ["HSE06 single point, with a search for lower states, in our DFT code, 2 runs (48 to 49 atoms): 74 to 322 s each on 8 vCPUs (AMD EPYC, Intel Xeon).", "HSE06 relaxation, with a search for lower states, in our DFT code, 11 runs (48 to 49 atoms): 96 to 615 s each on 8 vCPUs (AMD EPYC, Intel Xeon).", "HSE06 band edges of the host in our DFT code, 2 runs (4 atoms): 9 to 13 s each on 16 vCPUs (AMD EPYC, Intel Xeon).", "HSE06 relaxation of the host's own cell in our DFT code (4 atoms): 20 s on 8 vCPUs (Intel Xeon).", "DD-RSH-CAM single point, with a search for lower states, in our DFT code, 2 runs (48 to 49 atoms): 124 to 326 s each on 8 vCPUs (AMD EPYC, Intel Xeon).", "DD-RSH-CAM relaxation, with a search for lower states, in our DFT code, 11 runs (48 to 49 atoms): 146 to 1,980 s each on 8 vCPUs (AMD EPYC, Intel Xeon).", "DD-RSH-CAM band edges of the host in our DFT code, 2 runs (4 atoms): 12 s each on 16 vCPUs (AMD EPYC).", "DD-RSH-CAM relaxation of the host's own cell in our DFT code (4 atoms): 11 s on 8 vCPUs (AMD EPYC).", "HSE06 single point of a reference in our DFT code (1 atoms): 14 s on 8 vCPUs (AMD EPYC).", "r²SCAN+rVV10 single point, with a search for lower states, in our DFT code, 4 runs (48 to 49 atoms): 51 to 103 s each on 8 vCPUs (AMD EPYC, Intel Xeon).", "r²SCAN+rVV10 single point of a reference in our DFT code (1 atoms): 4 s on 8 vCPUs (AMD EPYC).", "G₀W₀ of the host in our DFT code (4 atoms): 18 s on 16 vCPUs (Intel Xeon).", "G₀W₀ of a doped supercell in our DFT code (49 atoms): 50 s on 16 vCPUs (AMD EPYC)."]}